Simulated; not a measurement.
{"material": "amorphous Ti₀.₇Ba₀.₃O₁.₇ on 4H-SiC", "family": "amorphous insulators on GaN and silicon carbide", "design": {"channel": "4H-SiC", "host": "Ti", "guest": "Ba", "share": 0.3, "nitrogen": 0}, "what": "one periodic stack of amorphous Ti₀.₇Ba₀.₃O₁.₇ and 4H-SiC(0001), with two interfaces", "formula": "Ba10Ti24C120H24O70Si120", "method": "Quenched from the melt with the learned potential PET-MAD, and partly relaxed in r²SCAN with the channel's inner planes held. The barriers use this stack's line-up, HSE06 edges for the channel, and dielectric-dependent PBE0 edges for the vibrating glass. The channel is two mirrored halves, whose backs are capped with hydrogen and face each other across a gap.", "check_against_measurements": {"summary": "Barriers for holes were compared with 18 photoemission values from three groups, mostly of simple oxides on GaN. A change of insulator within one group's values was 0.63 eV off, against 1.03 eV for predicting no change, but among the metal oxides alone it was hardly better than predicting no change. Barriers for electrons failed the same check (1.6 eV off, no better than no change), and oxynitrides, the interface's own dipole and the other properties are unchecked.", "properties": {"barrier for holes": {"bar": "missed, with an error in a change of 0.63 eV, where 0.5 was allowed and predicting no change gives 1.03", "least_change_taken_as_resolved": "0.65 eV"}}, "failed": {"barrier for electrons": "an error in a change of 1.63 eV, against a bar of 0.50 and 1.60 for predicting no change"}}, "known_limit": "Against 12 measured cases on GaN and SiC, ten of this method's conduction edges were within about 0.8 eV, as often high as low. MgO's was about 3 eV too low, and that of an oxide of Al and Ti 1.5 eV too high. So a change in the barrier for electrons between insulators was no better than predicting none.", "caveats": ["By our own rule, a cell is partly crystallised if its cations' strongest Bragg peak is over half a perfect crystal's. Glassy ones have 0.15 to 0.4 of it, and some lie between.", "The hybrid's gaps of these glasses can miss those of real films by about 2 eV either way. Silica's is 9.9 eV against a measured 8.9 (Afanas'ev and Stesmans, 2000), and MgO's barriers on GaN are 2.3 eV for holes and 0.1 for electrons, against a measured 1.2 and 2.8 (Supardan and colleagues, 2019)."], "quench_ps": 13.8, "partly_crystallised": false, "strongest_bragg_peak_of_the_cations": 0.196, "barriers_ev": {"electrons": -0.01, "holes": 2.265}, "r2scan_gap_at_one_k_point_ev": 1.795, "largest_force_left_ev_angstrom": 0.114, "structure_from_learned_potential": {"lattice_angstrom": [[9.228, 5.328, 0.0], [-9.228, 5.328, 0.0], [0.0, 0.0, 45.612]], "sites_fractional": [["Si", 0.0011, 0.5034, 0.5996], ["Si", 0.1683, 0.8351, 0.6001], ["Si", 0.9966, 0.0037, 0.6021], ["Si", 0.1629, 0.3346, 0.6015], ["Si", 0.3324, 0.6682, 0.5995], ["Si", 0.3319, 0.167, 0.6018], ["Si", 0.5031, 0.5045, 0.6012], ["Si", 0.6668, 0.8355, 0.6009], ["Si", 0.5027, 0.0069, 0.6006], ["Si", 0.6694, 0.3393, 0.6006], ["Si", 0.8341, 0.6689, 0.6006], ["Si", 0.8323, 0.17, 0.6004], ["C", 0.1663, 0.668, 0.5857], ["C", 0.3339, 0.0015, 0.5869], ["C", 0.1641, 0.1683, 0.5877], ["C", 0.3332, 0.5002, 0.5876], ["C", 0.5006, 0.8364, 0.5875], ["C", 0.501, 0.3364, 0.5876], ["C", 0.6683, 0.6703, 0.5868], ["C", 0.8313, 0.0027, 0.587], ["C", 0.6686, 0.1724, 0.5864], ["C", 0.8352, 0.5041, 0.5865], ["C", 0.0005, 0.8376, 0.5881], ["C", 0.9987, 0.3356, 0.5867], ["Si", 0.1665, 0.6668, 0.5451], ["Si", 0.3334, 0.0003, 0.5458], ["Si", 0.1659, 0.1668, 0.5463], ["Si", 0.3331, 0.4994, 0.5459], ["Si", 0.5002, 0.834, 0.5458], ["Si", 0.5001, 0.3338, 0.5461], ["Si", 0.667, 0.6672, 0.5456], ["Si", 0.833, 0.0005, 0.5458], ["Si", 0.667, 0.1678, 0.5455], ["Si", 0.8335, 0.5006, 0.5454], ["Si", 0.0001, 0.8345, 0.5461], ["Si", 0.9997, 0.3335, 0.5455], ["C", 0.1667, 0.5, 0.5319], ["C", 0.3333, 0.8333, 0.5319], ["C", 0.1667, 1.0, 0.5319], ["C", 0.3333, 0.3333, 0.5319], ["C", 0.5, 0.6667, 0.5319], ["C", 0.5, 0.1667, 0.5319], ["C", 0.6667, 0.5, 0.5319], ["C", 0.8333, 0.8333, 0.5319], ["C", 0.6667, 1.0, 0.5319], ["C", 0.8333, 0.3333, 0.5319], ["C", 0.0, 0.6667, 0.5319], ["C", 0.0, 0.1667, 0.5319], ["Si", 0.1667, 0.5, 0.4904], ["Si", 0.3333, 0.8333, 0.4904], ["Si", 0.1667, 1.0, 0.4904], ["Si", 0.3333, 0.3333, 0.4904], ["Si", 0.5, 0.6667, 0.4904], ["Si", 0.5, 0.1667, 0.4904], ["Si", 0.6667, 0.5, 0.4904], ["Si", 0.8333, 0.8333, 0.4904], ["Si", 0.6667, 1.0, 0.4904], ["Si", 0.8333, 0.3333, 0.4904], ["Si", 0.0, 0.6667, 0.4904], ["Si", 0.0, 0.1667, 0.4904], ["C", 0.1667, 0.6667, 0.4766], ["C", 0.3333, 0.0, 0.4766], ["C", 0.1667, 0.1667, 0.4766], ["C", 0.3333, 0.5, 0.4766], ["C", 0.5, 0.8333, 0.4766], ["C", 0.5, 0.3333, 0.4766], ["C", 0.6667, 0.6667, 0.4766], ["C", 0.8333, 0.0, 0.4766], ["C", 0.6667, 0.1667, 0.4766], ["C", 0.8333, 0.5, 0.4766], ["C", 0.0, 0.8333, 0.4766], ["C", 0.0, 0.3333, 0.4766], ["Si", 0.1667, 0.6667, 0.4352], ["Si", 0.3333, 0.0, 0.4352], ["Si", 0.1667, 0.1667, 0.4352], ["Si", 0.3333, 0.5, 0.4352], ["Si", 0.5, 0.8333, 0.4352], ["Si", 0.5, 0.3333, 0.4352], ["Si", 0.6667, 0.6667, 0.4352], ["Si", 0.8333, 0.0, 0.4352], ["Si", 0.6667, 0.1667, 0.4352], ["Si", 0.8333, 0.5, 0.4352], ["Si", 0.0, 0.8333, 0.4352], ["Si", 0.0, 0.3333, 0.4352], ["C", 1.0, 0.5, 0.4215], ["C", 0.1667, 0.8333, 0.4215], ["C", 0.0, 0.0, 0.4215], ["C", 0.1667, 0.3333, 0.4215], ["C", 0.3333, 0.6667, 0.4215], ["C", 0.3333, 0.1667, 0.4215], ["C", 0.5, 0.5, 0.4215], ["C", 0.6667, 0.8333, 0.4215], ["C", 0.5, 1.0, 0.4215], ["C", 0.6667, 0.3333, 0.4215], ["C", 0.8333, 0.6667, 0.4215], ["C", 0.8333, 0.1667, 0.4215], ["Si", 1.0, 0.5, 0.38], ["Si", 0.1667, 0.8333, 0.38], ["Si", 0.0, 0.0, 0.38], ["Si", 0.1667, 0.3333, 0.38], ["Si", 0.3333, 0.6667, 0.38], ["Si", 0.3333, 0.1667, 0.38], ["Si", 0.5, 0.5, 0.38], ["Si", 0.6667, 0.8333, 0.38], ["Si", 0.5, 1.0, 0.38], ["Si", 0.6667, 0.3333, 0.38], ["Si", 0.8333, 0.6667, 0.38], ["Si", 0.8333, 0.1667, 0.38], ["C", 0.1667, 0.6667, 0.3662], ["C", 0.3333, 0.0, 0.3662], ["C", 0.1667, 0.1667, 0.3662], ["C", 0.3333, 0.5, 0.3662], ["C", 0.5, 0.8333, 0.3662], ["C", 0.5, 0.3333, 0.3662], ["C", 0.6667, 0.6667, 0.3662], ["C", 0.8333, 0.0, 0.3662], ["C", 0.6667, 0.1667, 0.3662], ["C", 0.8333, 0.5, 0.3662], ["C", 0.0, 0.8333, 0.3662], ["C", 0.0, 0.3333, 0.3662], ["H", 0.1667, 0.6667, 0.3427], ["H", 0.3333, 0.0, 0.3427], ["H", 0.1667, 0.1667, 0.3427], ["H", 0.3333, 0.5, 0.3427], ["H", 0.5, 0.8333, 0.3427], ["H", 0.5, 0.3333, 0.3427], ["H", 0.6667, 0.6667, 0.3427], ["H", 0.8333, 0.0, 0.3427], ["H", 0.6667, 0.1667, 0.3427], ["H", 0.8333, 0.5, 0.3427], ["H", 0.0, 0.8333, 0.3427], ["H", 0.0, 0.3333, 0.3427], ["Si", 0.9984, 0.4988, 0.0006], ["Si", 0.1659, 0.835, 0.0086], ["Si", 0.0013, 0.0078, 0.9976], ["Si", 0.1676, 0.3378, 0.9993], ["Si", 0.3356, 0.669, 0.0012], ["Si", 0.3342, 0.1692, 0.9968], ["Si", 0.4955, 0.5008, 0.9981], ["Si", 0.671, 0.8366, 0.0003], ["Si", 0.499, 0.9974, 0.9991], ["Si", 0.6689, 0.3393, 0.9999], ["Si", 0.8334, 0.6662, 0.9995], ["Si", 0.8288, 0.1678, 0.9984], ["C", 0.1666, 0.6672, 0.014], ["C", 0.3343, 0.0019, 0.0134], ["C", 0.169, 0.1704, 0.0125], ["C", 0.333, 0.5024, 0.0143], ["C", 0.5016, 0.8347, 0.0141], ["C", 0.4993, 0.3357, 0.0124], ["C", 0.6664, 0.6661, 0.0126], ["C", 0.8351, 0.0035, 0.0136], ["C", 0.662, 0.1674, 0.013], ["C", 0.8353, 0.5027, 0.0147], ["C", 0.9989, 0.8367, 0.0131], ["C", 0.9991, 0.3337, 0.0135], ["Si", 0.1665, 0.6657, 0.0562], ["Si", 0.3347, 0.0017, 0.0557], ["Si", 0.1672, 0.1679, 0.0542], ["Si", 0.3337, 0.5, 0.0552], ["Si", 0.5011, 0.8339, 0.0553], ["Si", 0.4994, 0.334, 0.0543], ["Si", 0.6661, 0.6658, 0.0546], ["Si", 0.8341, 0.0013, 0.0547], ["Si", 0.6659, 0.1666, 0.0546], ["Si", 0.8331, 0.4998, 0.0554], ["Si", 0.9989, 0.8342, 0.0557], ["Si", 0.9994, 0.3326, 0.0548], ["C", 0.1667, 0.5, 0.0689], ["C", 0.3333, 0.8333, 0.0689], ["C", 0.1667, 1.0, 0.0689], ["C", 0.3333, 0.3333, 0.0689], ["C", 0.5, 0.6667, 0.0689], ["C", 0.5, 0.1667, 0.0689], ["C", 0.6667, 0.5, 0.0689], ["C", 0.8333, 0.8333, 0.0689], ["C", 0.6667, 1.0, 0.0689], ["C", 0.8333, 0.3333, 0.0689], ["C", 0.0, 0.6667, 0.0689], ["C", 0.0, 0.1667, 0.0689], ["Si", 0.1667, 0.5, 0.1104], ["Si", 0.3333, 0.8333, 0.1104], ["Si", 0.1667, 1.0, 0.1104], ["Si", 0.3333, 0.3333, 0.1104], ["Si", 0.5, 0.6667, 0.1104], ["Si", 0.5, 0.1667, 0.1104], ["Si", 0.6667, 0.5, 0.1104], ["Si", 0.8333, 0.8333, 0.1104], ["Si", 0.6667, 1.0, 0.1104], ["Si", 0.8333, 0.3333, 0.1104], ["Si", 0.0, 0.6667, 0.1104], ["Si", 0.0, 0.1667, 0.1104], ["C", 0.1667, 0.6667, 0.1242], ["C", 0.3333, 0.0, 0.1242], ["C", 0.1667, 0.1667, 0.1242], ["C", 0.3333, 0.5, 0.1242], ["C", 0.5, 0.8333, 0.1242], ["C", 0.5, 0.3333, 0.1242], ["C", 0.6667, 0.6667, 0.1242], ["C", 0.8333, 0.0, 0.1242], ["C", 0.6667, 0.1667, 0.1242], ["C", 0.8333, 0.5, 0.1242], ["C", 0.0, 0.8333, 0.1242], ["C", 0.0, 0.3333, 0.1242], ["Si", 0.1667, 0.6667, 0.1656], ["Si", 0.3333, 0.0, 0.1656], ["Si", 0.1667, 0.1667, 0.1656], ["Si", 0.3333, 0.5, 0.1656], ["Si", 0.5, 0.8333, 0.1656], ["Si", 0.5, 0.3333, 0.1656], ["Si", 0.6667, 0.6667, 0.1656], ["Si", 0.8333, 0.0, 0.1656], ["Si", 0.6667, 0.1667, 0.1656], ["Si", 0.8333, 0.5, 0.1656], ["Si", 0.0, 0.8333, 0.1656], ["Si", 0.0, 0.3333, 0.1656], ["C", 1.0, 0.5, 0.1793], ["C", 0.1667, 0.8333, 0.1793], ["C", 0.0, 0.0, 0.1793], ["C", 0.1667, 0.3333, 0.1793], ["C", 0.3333, 0.6667, 0.1793], ["C", 0.3333, 0.1667, 0.1793], ["C", 0.5, 0.5, 0.1793], ["C", 0.6667, 0.8333, 0.1793], ["C", 0.5, 1.0, 0.1793], ["C", 0.6667, 0.3333, 0.1793], ["C", 0.8333, 0.6667, 0.1793], ["C", 0.8333, 0.1667, 0.1793], ["Si", 1.0, 0.5, 0.2208], ["Si", 0.1667, 0.8333, 0.2208], ["Si", 0.0, 0.0, 0.2208], ["Si", 0.1667, 0.3333, 0.2208], ["Si", 0.3333, 0.6667, 0.2208], ["Si", 0.3333, 0.1667, 0.2208], ["Si", 0.5, 0.5, 0.2208], ["Si", 0.6667, 0.8333, 0.2208], ["Si", 0.5, 1.0, 0.2208], ["Si", 0.6667, 0.3333, 0.2208], ["Si", 0.8333, 0.6667, 0.2208], ["Si", 0.8333, 0.1667, 0.2208], ["C", 0.1667, 0.6667, 0.2346], ["C", 0.3333, 0.0, 0.2346], ["C", 0.1667, 0.1667, 0.2346], ["C", 0.3333, 0.5, 0.2346], ["C", 0.5, 0.8333, 0.2346], ["C", 0.5, 0.3333, 0.2346], ["C", 0.6667, 0.6667, 0.2346], ["C", 0.8333, 0.0, 0.2346], ["C", 0.6667, 0.1667, 0.2346], ["C", 0.8333, 0.5, 0.2346], ["C", 0.0, 0.8333, 0.2346], ["C", 0.0, 0.3333, 0.2346], ["H", 0.1667, 0.6667, 0.2581], ["H", 0.3333, 0.0, 0.2581], ["H", 0.1667, 0.1667, 0.2581], ["H", 0.3333, 0.5, 0.2581], ["H", 0.5, 0.8333, 0.2581], ["H", 0.5, 0.3333, 0.2581], ["H", 0.6667, 0.6667, 0.2581], ["H", 0.8333, 0.0, 0.2581], ["H", 0.6667, 0.1667, 0.2581], ["H", 0.8333, 0.5, 0.2581], ["H", 0.0, 0.8333, 0.2581], ["H", 0.0, 0.3333, 0.2581], ["O", 0.0055, 0.0092, 0.9626], ["O", 0.7414, 0.2623, 0.7864], ["Ti", 0.9116, 0.6351, 0.8123], ["O", 0.7809, 0.5529, 0.7784], ["O", 0.5233, 0.1676, 0.6863], ["O", 0.2831, 0.2294, 0.733], ["Ti", 0.7681, 0.8161, 0.8086], ["O", 0.9711, 0.7449, 0.851], ["Ti", 0.8596, 0.5158, 0.9438], ["O", 0.3102, 0.7982, 0.6865], ["O", 0.8418, 0.3587, 0.6804], ["O", 0.4691, 0.6867, 0.9202], ["O", 0.8457, 0.9492, 0.8393], ["Ti", 0.6332, 0.6696, 0.6657], ["O", 0.5285, 0.0703, 0.7401], ["O", 0.3237, 0.5111, 0.7393], ["O", 0.5267, 0.0343, 0.6356], ["O", 0.3111, 0.6378, 0.8494], ["O", 0.0136, 0.6648, 0.6851], ["O", 0.6604, 0.642, 0.8233], ["O", 0.3305, 0.6698, 0.9651], ["O", 0.0117, 0.9836, 0.8889], ["O", 0.6922, 0.3687, 0.9644], ["Ti", 0.3357, 0.6488, 0.7139], ["Ba", 0.6139, 0.6114, 0.7422], ["O", 0.9499, 0.8324, 0.7986], ["O", 0.2627, 0.3564, 0.7934], ["O", 0.3254, 0.0212, 0.884], ["O", 0.8037, 0.4093, 0.9092], ["O", 0.6642, 0.0344, 0.6857], ["Ti", 0.015, 0.9427, 0.8532], ["O", 0.2938, 0.9939, 0.7135], ["O", 0.3188, 0.6665, 0.6351], ["Ba", 0.1505, 0.9276, 0.9303], ["O", 0.6999, 0.5469, 0.6862], ["O", 0.4848, 0.9738, 0.9632], ["O", 0.7704, 0.456, 0.8302], ["O", 0.969, 0.002, 0.6377], ["Ba", 0.7908, 0.0711, 0.7433], ["Ti", 0.0107, 0.3428, 0.6656], ["O", 0.1672, 0.8138, 0.6356], ["O", 0.0177, 0.8249, 0.7372], ["O", 0.9682, 0.1741, 0.6845], ["Ti", 0.0775, 0.9496, 0.7688], ["Ti", 0.834, 0.0004, 0.6641], ["Ti", 0.479, 0.9816, 0.7053], ["Ti", 0.6485, 0.3594, 0.7909], ["O", 0.2018, 0.0958, 0.8369], ["Ti", 0.3987, 0.101, 0.8501], ["O", 0.977, 0.6699, 0.9138], ["O", 0.5677, 0.2626, 0.8672], ["O", 0.1771, 0.3602, 0.9636], ["Ba", 0.796, 0.2242, 0.8409], ["O", 0.5454, 0.3248, 0.7556], ["O", 0.8466, 0.6641, 0.9639], ["O", 0.3273, 0.1632, 0.6362], ["O", 0.0063, 0.5085, 0.6364], ["Ba", 0.9717, 0.1757, 0.9253], ["O", 0.8263, 0.6541, 0.6366], ["O", 0.4123, 0.4242, 0.8554], ["O", 0.5184, 0.5252, 0.6368], ["O", 0.1944, 0.6939, 0.7358], ["O", 0.2744, 0.0223, 0.7742], ["Ti", 0.3919, 0.1442, 0.7451], ["O", 0.6789, 0.8456, 0.7791], ["Ti", 0.1923, 0.314, 0.7556], ["O", 0.6726, 0.8418, 0.9646], ["O", 0.1194, 0.3154, 0.847], ["Ti", 0.5926, 0.4329, 0.8509], ["Ba", 0.5757, 0.7422, 0.8716], ["O", 0.7785, 0.8449, 0.687], ["Ti", 0.892, 0.5703, 0.8821], ["O", 0.4851, 0.2946, 0.8165], ["Ba", 0.3414, 0.7834, 0.7972], ["Ti", 0.2685, 0.2984, 0.8303], ["Ti", 0.1751, 0.4889, 0.8682], ["Ba", 0.9298, 0.4785, 0.7429], ["O", 0.4666, 0.0018, 0.8319], ["O", 0.4701, 0.4992, 0.9624], ["O", 0.0569, 0.6306, 0.7978], ["Ti", 0.3304, 0.5238, 0.9417], ["O", 0.6396, 0.975, 0.9104], ["O", 0.0347, 0.3185, 0.7473], ["O", 0.0023, 0.4902, 0.8661], ["O", 0.9999, 0.5072, 0.9646], ["O", 0.1419, 0.336, 0.6371], ["Ba", 0.5482, 0.1853, 0.9232], ["Ti", 0.5503, 0.8629, 0.9403], ["O", 0.1569, 0.5039, 0.6845], ["O", 0.4869, 0.8142, 0.726], ["Ti", 0.1847, 0.6791, 0.6574], ["O", 0.0401, 0.0892, 0.7651], ["O", 0.6901, 0.3516, 0.6367], ["Ti", 0.1458, 0.803, 0.7134], ["O", 0.8161, 0.1698, 0.9638], ["O", 0.7082, 0.5627, 0.8787], ["O", 0.8319, 0.1725, 0.637], ["Ba", 0.3294, 0.304, 0.6761], ["O", 0.2172, 0.4558, 0.9066], ["Ti", 0.8325, 0.5274, 0.6652], ["O", 0.4818, 0.6213, 0.6886], ["O", 0.6729, 0.8336, 0.6372], ["O", 0.3407, 0.153, 0.9622], ["Ti", 0.6537, 0.1789, 0.6615]]}, "structure_after_r2scan": {"lattice_angstrom": [[9.228, 5.328, 0.0], [-9.228, 5.328, 0.0], [0.0, 0.0, 45.612]], "sites_fractional": [["Si", 0.0001, 0.4996, 0.5995], ["Si", 0.1684, 0.8319, 0.6005], ["Si", 0.9968, 0.0001, 0.602], ["Si", 0.1623, 0.3309, 0.6012], ["Si", 0.332, 0.6645, 0.5995], ["Si", 0.3317, 0.1646, 0.6019], ["Si", 0.5021, 0.5009, 0.601], ["Si", 0.666, 0.8316, 0.6008], ["Si", 0.5016, 0.0037, 0.6008], ["Si", 0.668, 0.3352, 0.6007], ["Si", 0.8327, 0.6651, 0.6009], ["Si", 0.8313, 0.166, 0.6004], ["C", 0.1659, 0.6651, 0.5859], ["C", 0.3332, 0.9989, 0.5872], ["C", 0.164, 0.1653, 0.5878], ["C", 0.3326, 0.4972, 0.5876], ["C", 0.5001, 0.8337, 0.5878], ["C", 0.5005, 0.3335, 0.5877], ["C", 0.6677, 0.6672, 0.5869], ["C", 0.8311, 0.9994, 0.5872], ["C", 0.6676, 0.169, 0.5866], ["C", 0.8342, 0.5008, 0.5868], ["C", 0.0001, 0.8338, 0.5885], ["C", 0.9979, 0.3324, 0.5868], ["Si", 0.1664, 0.6663, 0.5451], ["Si", 0.3332, 0.9997, 0.5459], ["Si", 0.1659, 0.1662, 0.5462], ["Si", 0.333, 0.4988, 0.5459], ["Si", 0.5001, 0.8336, 0.5459], ["Si", 0.5, 0.3332, 0.5461], ["Si", 0.6669, 0.6667, 0.5456], ["Si", 0.8329, 0.9999, 0.5458], ["Si", 0.6668, 0.1673, 0.5455], ["Si", 0.8333, 0.5, 0.5455], ["Si", 0.0001, 0.8337, 0.5462], ["Si", 0.9994, 0.3329, 0.5455], ["C", 0.1667, 0.5, 0.5319], ["C", 0.3333, 0.8333, 0.5319], ["C", 0.1667, 1.0, 0.5319], ["C", 0.3333, 0.3333, 0.5319], ["C", 0.5, 0.6667, 0.5319], ["C", 0.5, 0.1667, 0.5319], ["C", 0.6667, 0.5, 0.5319], ["C", 0.8333, 0.8333, 0.5319], ["C", 0.6667, 1.0, 0.5319], ["C", 0.8333, 0.3333, 0.5319], ["C", 0.0, 0.6667, 0.5319], ["C", 0.0, 0.1667, 0.5319], ["Si", 0.1667, 0.5, 0.4904], ["Si", 0.3333, 0.8333, 0.4904], ["Si", 0.1667, 1.0, 0.4904], ["Si", 0.3333, 0.3333, 0.4904], ["Si", 0.5, 0.6667, 0.4904], ["Si", 0.5, 0.1667, 0.4904], ["Si", 0.6667, 0.5, 0.4904], ["Si", 0.8333, 0.8333, 0.4904], ["Si", 0.6667, 1.0, 0.4904], ["Si", 0.8333, 0.3333, 0.4904], ["Si", 0.0, 0.6667, 0.4904], ["Si", 0.0, 0.1667, 0.4904], ["C", 0.1667, 0.6667, 0.4766], ["C", 0.3333, 0.0, 0.4766], ["C", 0.1667, 0.1667, 0.4766], ["C", 0.3333, 0.5, 0.4766], ["C", 0.5, 0.8333, 0.4766], ["C", 0.5, 0.3333, 0.4766], ["C", 0.6667, 0.6667, 0.4766], ["C", 0.8333, 0.0, 0.4766], ["C", 0.6667, 0.1667, 0.4766], ["C", 0.8333, 0.5, 0.4766], ["C", 0.0, 0.8333, 0.4766], ["C", 0.0, 0.3333, 0.4766], ["Si", 0.1667, 0.6667, 0.4352], ["Si", 0.3333, 0.0, 0.4352], ["Si", 0.1667, 0.1667, 0.4352], ["Si", 0.3333, 0.5, 0.4352], ["Si", 0.5, 0.8333, 0.4352], ["Si", 0.5, 0.3333, 0.4352], ["Si", 0.6667, 0.6667, 0.4352], ["Si", 0.8333, 0.0, 0.4352], ["Si", 0.6667, 0.1667, 0.4352], ["Si", 0.8333, 0.5, 0.4352], ["Si", 0.0, 0.8333, 0.4352], ["Si", 0.0, 0.3333, 0.4352], ["C", 1.0, 0.5, 0.4215], ["C", 0.1667, 0.8333, 0.4215], ["C", 0.0, 0.0, 0.4215], ["C", 0.1667, 0.3333, 0.4215], ["C", 0.3333, 0.6667, 0.4215], ["C", 0.3333, 0.1667, 0.4215], ["C", 0.5, 0.5, 0.4215], ["C", 0.6667, 0.8333, 0.4215], ["C", 0.5, 1.0, 0.4215], ["C", 0.6667, 0.3333, 0.4215], ["C", 0.8333, 0.6667, 0.4215], ["C", 0.8333, 0.1667, 0.4215], ["Si", 1.0, 0.5, 0.38], ["Si", 0.1667, 0.8333, 0.38], ["Si", 0.0, 0.0, 0.38], ["Si", 0.1667, 0.3333, 0.38], ["Si", 0.3333, 0.6667, 0.38], ["Si", 0.3333, 0.1667, 0.38], ["Si", 0.5, 0.5, 0.38], ["Si", 0.6667, 0.8333, 0.38], ["Si", 0.5, 1.0, 0.38], ["Si", 0.6667, 0.3333, 0.38], ["Si", 0.8333, 0.6667, 0.38], ["Si", 0.8333, 0.1667, 0.38], ["C", 0.1667, 0.6667, 0.3662], ["C", 0.3333, 0.0, 0.3662], ["C", 0.1667, 0.1667, 0.3662], ["C", 0.3333, 0.5, 0.3662], ["C", 0.5, 0.8333, 0.3662], ["C", 0.5, 0.3333, 0.3662], ["C", 0.6667, 0.6667, 0.3662], ["C", 0.8333, 0.0, 0.3662], ["C", 0.6667, 0.1667, 0.3662], ["C", 0.8333, 0.5, 0.3662], ["C", 0.0, 0.8333, 0.3662], ["C", 0.0, 0.3333, 0.3662], ["H", 0.1667, 0.6667, 0.3427], ["H", 0.3333, 0.0, 0.3427], ["H", 0.1667, 0.1667, 0.3427], ["H", 0.3333, 0.5, 0.3427], ["H", 0.5, 0.8333, 0.3427], ["H", 0.5, 0.3333, 0.3427], ["H", 0.6667, 0.6667, 0.3427], ["H", 0.8333, 0.0, 0.3427], ["H", 0.6667, 0.1667, 0.3427], ["H", 0.8333, 0.5, 0.3427], ["H", 0.0, 0.8333, 0.3427], ["H", 0.0, 0.3333, 0.3427], ["Si", 0.9984, 0.4972, 0.0011], ["Si", 0.1661, 0.8335, 0.0088], ["Si", 0.0013, 0.006, 0.9979], ["Si", 0.1671, 0.3357, 0.9996], ["Si", 0.3344, 0.6662, 0.0014], ["Si", 0.3339, 0.1669, 0.997], ["Si", 0.4957, 0.4994, 0.9984], ["Si", 0.6706, 0.8348, 0.0002], ["Si", 0.4987, 0.995, 0.999], ["Si", 0.6687, 0.338, 0.9999], ["Si", 0.8345, 0.665, 0.9995], ["Si", 0.8294, 0.1666, 0.9985], ["C", 0.1663, 0.6657, 0.0143], ["C", 0.3345, 0.0002, 0.0134], ["C", 0.169, 0.1689, 0.0126], ["C", 0.3329, 0.5005, 0.0145], ["C", 0.5014, 0.8326, 0.0141], ["C", 0.4992, 0.3343, 0.0124], ["C", 0.6669, 0.6651, 0.0124], ["C", 0.8345, 0.0018, 0.0135], ["C", 0.6622, 0.1662, 0.0128], ["C", 0.835, 0.5012, 0.0148], ["C", 0.9991, 0.8354, 0.0133], ["C", 0.999, 0.3321, 0.0136], ["Si", 0.1665, 0.6656, 0.0564], ["Si", 0.3345, 0.0012, 0.0557], ["Si", 0.1672, 0.1678, 0.0542], ["Si", 0.3338, 0.4997, 0.0553], ["Si", 0.5011, 0.8334, 0.0552], ["Si", 0.4993, 0.3337, 0.0542], ["Si", 0.6662, 0.6654, 0.0545], ["Si", 0.834, 0.0011, 0.0546], ["Si", 0.6658, 0.1663, 0.0545], ["Si", 0.8329, 0.4995, 0.0555], ["Si", 0.999, 0.8339, 0.0557], ["Si", 0.9992, 0.3322, 0.0548], ["C", 0.1667, 0.5, 0.0689], ["C", 0.3333, 0.8333, 0.0689], ["C", 0.1667, 1.0, 0.0689], ["C", 0.3333, 0.3333, 0.0689], ["C", 0.5, 0.6667, 0.0689], ["C", 0.5, 0.1667, 0.0689], ["C", 0.6667, 0.5, 0.0689], ["C", 0.8333, 0.8333, 0.0689], ["C", 0.6667, 1.0, 0.0689], ["C", 0.8333, 0.3333, 0.0689], ["C", 0.0, 0.6667, 0.0689], ["C", 0.0, 0.1667, 0.0689], ["Si", 0.1667, 0.5, 0.1104], ["Si", 0.3333, 0.8333, 0.1104], ["Si", 0.1667, 1.0, 0.1104], ["Si", 0.3333, 0.3333, 0.1104], ["Si", 0.5, 0.6667, 0.1104], ["Si", 0.5, 0.1667, 0.1104], ["Si", 0.6667, 0.5, 0.1104], ["Si", 0.8333, 0.8333, 0.1104], ["Si", 0.6667, 1.0, 0.1104], ["Si", 0.8333, 0.3333, 0.1104], ["Si", 0.0, 0.6667, 0.1104], ["Si", 0.0, 0.1667, 0.1104], ["C", 0.1667, 0.6667, 0.1242], ["C", 0.3333, 0.0, 0.1242], ["C", 0.1667, 0.1667, 0.1242], ["C", 0.3333, 0.5, 0.1242], ["C", 0.5, 0.8333, 0.1242], ["C", 0.5, 0.3333, 0.1242], ["C", 0.6667, 0.6667, 0.1242], ["C", 0.8333, 0.0, 0.1242], ["C", 0.6667, 0.1667, 0.1242], ["C", 0.8333, 0.5, 0.1242], ["C", 0.0, 0.8333, 0.1242], ["C", 0.0, 0.3333, 0.1242], ["Si", 0.1667, 0.6667, 0.1656], ["Si", 0.3333, 0.0, 0.1656], ["Si", 0.1667, 0.1667, 0.1656], ["Si", 0.3333, 0.5, 0.1656], ["Si", 0.5, 0.8333, 0.1656], ["Si", 0.5, 0.3333, 0.1656], ["Si", 0.6667, 0.6667, 0.1656], ["Si", 0.8333, 0.0, 0.1656], ["Si", 0.6667, 0.1667, 0.1656], ["Si", 0.8333, 0.5, 0.1656], ["Si", 0.0, 0.8333, 0.1656], ["Si", 0.0, 0.3333, 0.1656], ["C", 1.0, 0.5, 0.1793], ["C", 0.1667, 0.8333, 0.1793], ["C", 0.0, 0.0, 0.1793], ["C", 0.1667, 0.3333, 0.1793], ["C", 0.3333, 0.6667, 0.1793], ["C", 0.3333, 0.1667, 0.1793], ["C", 0.5, 0.5, 0.1793], ["C", 0.6667, 0.8333, 0.1793], ["C", 0.5, 1.0, 0.1793], ["C", 0.6667, 0.3333, 0.1793], ["C", 0.8333, 0.6667, 0.1793], ["C", 0.8333, 0.1667, 0.1793], ["Si", 1.0, 0.5, 0.2208], ["Si", 0.1667, 0.8333, 0.2208], ["Si", 0.0, 0.0, 0.2208], ["Si", 0.1667, 0.3333, 0.2208], ["Si", 0.3333, 0.6667, 0.2208], ["Si", 0.3333, 0.1667, 0.2208], ["Si", 0.5, 0.5, 0.2208], ["Si", 0.6667, 0.8333, 0.2208], ["Si", 0.5, 1.0, 0.2208], ["Si", 0.6667, 0.3333, 0.2208], ["Si", 0.8333, 0.6667, 0.2208], ["Si", 0.8333, 0.1667, 0.2208], ["C", 0.1667, 0.6667, 0.2346], ["C", 0.3333, 0.0, 0.2346], ["C", 0.1667, 0.1667, 0.2346], ["C", 0.3333, 0.5, 0.2346], ["C", 0.5, 0.8333, 0.2346], ["C", 0.5, 0.3333, 0.2346], ["C", 0.6667, 0.6667, 0.2346], ["C", 0.8333, 0.0, 0.2346], ["C", 0.6667, 0.1667, 0.2346], ["C", 0.8333, 0.5, 0.2346], ["C", 0.0, 0.8333, 0.2346], ["C", 0.0, 0.3333, 0.2346], ["H", 0.1667, 0.6667, 0.2581], ["H", 0.3333, 0.0, 0.2581], ["H", 0.1667, 0.1667, 0.2581], ["H", 0.3333, 0.5, 0.2581], ["H", 0.5, 0.8333, 0.2581], ["H", 0.5, 0.3333, 0.2581], ["H", 0.6667, 0.6667, 0.2581], ["H", 0.8333, 0.0, 0.2581], ["H", 0.6667, 0.1667, 0.2581], ["H", 0.8333, 0.5, 0.2581], ["H", 0.0, 0.8333, 0.2581], ["H", 0.0, 0.3333, 0.2581], ["O", 0.0065, 0.0059, 0.9629], ["O", 0.741, 0.2399, 0.787], ["Ti", 0.9137, 0.6147, 0.8123], ["O", 0.7829, 0.5324, 0.7786], ["O", 0.5229, 0.1564, 0.6885], ["O", 0.2842, 0.2108, 0.7328], ["Ti", 0.7706, 0.7958, 0.8084], ["O", 0.9713, 0.727, 0.8511], ["Ti", 0.8618, 0.5117, 0.944], ["O", 0.3097, 0.7801, 0.6871], ["O", 0.839, 0.3484, 0.6807], ["O", 0.4617, 0.6842, 0.9201], ["O", 0.847, 0.9299, 0.8391], ["Ti", 0.6373, 0.6599, 0.665], ["O", 0.5262, 0.0466, 0.741], ["O", 0.322, 0.4902, 0.7389], ["O", 0.5233, 0.0281, 0.6361], ["O", 0.316, 0.6186, 0.8495], ["O", 0.0135, 0.651, 0.6854], ["O", 0.6645, 0.6227, 0.8241], ["O", 0.3261, 0.6624, 0.9655], ["O", 0.0113, 0.9661, 0.8889], ["O", 0.692, 0.3682, 0.9644], ["Ti", 0.3368, 0.6296, 0.7129], ["Ba", 0.6131, 0.5891, 0.741], ["O", 0.953, 0.8127, 0.7987], ["O", 0.2622, 0.3336, 0.7934], ["O", 0.3293, 0.0022, 0.8851], ["O", 0.8089, 0.3956, 0.9102], ["O", 0.662, 0.0223, 0.6858], ["Ti", 0.0161, 0.9235, 0.8534], ["O", 0.2933, 0.9735, 0.714], ["O", 0.3181, 0.6572, 0.6353], ["Ba", 0.1469, 0.9167, 0.9317], ["O", 0.7023, 0.5376, 0.6866], ["O", 0.4837, 0.9686, 0.9631], ["O", 0.7749, 0.4373, 0.8308], ["O", 0.9708, 0.9958, 0.6379], ["Ba", 0.7894, 0.0457, 0.742], ["Ti", 0.0076, 0.331, 0.6651], ["O", 0.1686, 0.8076, 0.6361], ["O", 0.0151, 0.8031, 0.7379], ["O", 0.965, 0.1641, 0.6847], ["Ti", 0.0795, 0.9302, 0.7689], ["Ti", 0.8329, 0.99, 0.6632], ["Ti", 0.479, 0.9635, 0.7054], ["Ti", 0.6492, 0.3382, 0.7906], ["O", 0.2063, 0.0759, 0.8379], ["Ti", 0.4026, 0.0804, 0.8511], ["O", 0.9761, 0.6586, 0.9134], ["O", 0.5705, 0.2438, 0.8674], ["O", 0.1762, 0.3559, 0.9639], ["Ba", 0.7956, 0.2005, 0.8407], ["O", 0.5492, 0.3047, 0.7552], ["O", 0.8533, 0.6639, 0.9639], ["O", 0.3291, 0.1605, 0.6364], ["O", 0.0041, 0.5019, 0.6366], ["Ba", 0.9706, 0.1663, 0.9256], ["O", 0.822, 0.6479, 0.6371], ["O", 0.4143, 0.4036, 0.8556], ["O", 0.5174, 0.5181, 0.6369], ["O", 0.1929, 0.6744, 0.7366], ["O", 0.2769, 0.0049, 0.7744], ["Ti", 0.3921, 0.1245, 0.7444], ["O", 0.6769, 0.8226, 0.7794], ["Ti", 0.1929, 0.2946, 0.7556], ["O", 0.6702, 0.8369, 0.9644], ["O", 0.1228, 0.2932, 0.8477], ["Ti", 0.5956, 0.4152, 0.8506], ["Ba", 0.5809, 0.7264, 0.8724], ["O", 0.7788, 0.8361, 0.6869], ["Ti", 0.8929, 0.5492, 0.8824], ["O", 0.4888, 0.2757, 0.8166], ["Ba", 0.3467, 0.7693, 0.7957], ["Ti", 0.271, 0.2773, 0.8306], ["Ti", 0.1795, 0.4696, 0.8681], ["Ba", 0.9292, 0.4559, 0.7418], ["O", 0.4737, 0.9825, 0.8331], ["O", 0.4712, 0.4982, 0.9625], ["O", 0.0597, 0.609, 0.7987], ["Ti", 0.3292, 0.5172, 0.9421], ["O", 0.6471, 0.9715, 0.9104], ["O", 0.0321, 0.2956, 0.7487], ["O", 0.0061, 0.4706, 0.8668], ["O", 0.0022, 0.5065, 0.965], ["O", 0.1403, 0.3279, 0.6371], ["Ba", 0.5488, 0.1806, 0.924], ["Ti", 0.5506, 0.8598, 0.9398], ["O", 0.1544, 0.4887, 0.6849], ["O", 0.4865, 0.7955, 0.726], ["Ti", 0.1834, 0.67, 0.6568], ["O", 0.0396, 0.0677, 0.7652], ["O", 0.6884, 0.3438, 0.6372], ["Ti", 0.1448, 0.7825, 0.714], ["O", 0.8188, 0.1687, 0.9638], ["O", 0.7075, 0.5402, 0.8794], ["O", 0.8299, 0.1657, 0.6372], ["Ba", 0.3229, 0.2965, 0.6757], ["O", 0.2206, 0.44, 0.9066], ["Ti", 0.8322, 0.5166, 0.6647], ["O", 0.484, 0.6064, 0.689], ["O", 0.6732, 0.8277, 0.6374], ["O", 0.3399, 0.1488, 0.9623], ["Ti", 0.6492, 0.1696, 0.6619]]}, "definitions": "The barrier for holes is the channel's valence edge less the insulator's, and that for electrons is the insulator's conduction edge less the channel's. By our own rule, the glass's valence edge passes over one filled level for every 20 anions, which in oxides usually puts it 0.2 to 0.7 eV under the highest, and with nitrogen can put it further. Its conduction edge passes over up to as many empty levels that are spread over fewer than ten atoms.", "run_times": ["r²SCAN and HSE06 on the channel's crystal (8 atoms): 8 s on 16 vCPUs (Intel Xeon).", "melt, quench and vibrations of the glass with PET-MAD, 6 runs (100 atoms): 985 to 2,118 s each on 4 vCPUs (AMD EPYC, Intel Xeon).", "r²SCAN relaxation of the glass in the DFT code, 6 runs (100 atoms): 268 to 1,033 s each on 16 vCPUs (Intel Xeon).", "levels of the glass in the DFT code, once with HSE06 and twice with dielectric-dependent PBE0, 6 runs (100 atoms): 433 to 923 s each on 16 vCPUs (Intel Xeon).", "melt and quench of the insulator on the channel with PET-MAD, 10 runs (272 atoms): 665 to 1,252 s each on 16 vCPUs (AMD EPYC, Intel Xeon).", "r²SCAN relaxation of the stack in the DFT code, 10 runs (368 atoms): 292 to 510 s each on 16 vCPUs (Intel Xeon)."]}